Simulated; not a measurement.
{"formula": "CsNa2YCl6", "space_group": "R3", "property": "refractive index and optical absorption", "method": {"name": "r²SCAN+rVV10 by independent particles, moved to HSE06's gap, without excitons, local fields, phonons or spin–orbit coupling", "program": "dft", "known_error": "In our tests on 54 crystals with direct gaps over 1.2 eV, it missed the refractive index measured below the gap by 3% on average, while Abbe numbers were about a quarter too high, and absorption near the edge was often only half the measured."}, "notes": ["The onsets rest on HSE06's gap, which is too narrow in such halides, and leave out excitons, which lower a real edge and so take back part of that error. In our tests on five, that gap lay from 1.5 eV under the measured edge of absorption to 0.3 above it.", "Coordinates of k are in the reciprocal axes of the conventional cell.", "The remaining notes are on the crystal's structure and ground state.", "The gap of a halide in r²SCAN+rVV10 is typically 25 to 35% too narrow, by our tests."], "caution": "Some of these results are doubtful; see the notes after them.", "values": {"refractive_index_at_long_wavelengths": 1.65, "electronic_permittivity": 2.71, "refractive_index_at_589_nm": 1.67, "birefringence_at_long_wavelengths": 0.001, "birefringence_at_589_nm": 0.001, "abbe_number": 44, "onset_of_direct_absorption_at_1_per_μm_eV": 6.61, "onset_above_band_gap_eV": 0.04, "onset_of_direct_absorption_at_10_per_μm_eV": 6.67, "direct_absorption_at_589_nm_per_μm": 0, "efficiency_of_an_ideal_solar_cell_0.5_μm_thick_by_direct_absorption_percent": 0.0}, "structure": {"cell": {"a": 7.12, "c": 19.547}, "sites": [["Cs", "3a", 0, 0, 0], ["Na", "3a", 0, 0, 0.2143], ["Na", "3a", 0, 0, 0.7357], ["Y", "3a", 0, 0, 0.5428], ["Cl", "9b", 0.0042, 0.3232, 0.4736], ["Cl", "9b", 0.1307, 0.7837, 0.2988]], "relaxed_in": "r²SCAN+rVV10", "starting_structure": "a calculated one from the Alexandria database"}, "ground_state": {"method": "r²SCAN+rVV10", "program": "dft", "energy_above_hull_meV_per_atom": 50, "magnetic_order": "none"}, "notes_on_the_results": {"notes": ["Every transition is moved up by 0.89 eV, which makes the least direct gap 6.61 eV, as in HSE06. The band gap in HSE06 is 6.57 eV, and without phonons nothing is absorbed between the two.", "The transition across r²SCAN+rVV10's least direct gap, at a point near k = (0.28, −0.26, 0.2), is weak: its Kane energy 2|p|²/m is 0.05 eV, as a mean over polarisations (0.08 across c and 0.01 along c). The first transition at that point whose mean Kane energy is 1 eV or more lies 0.93 eV higher. But absorption is strong just above that gap, so the transition across the least direct gap doesn't describe the edge.", "The polarisations' onsets lie close together: their spread, from where one reaches 1 per μm to where all do, is 0.02 eV.", "Up to 14 eV, the mean ε₂, smoothed by 0.1 eV, has peaks of 3.0 at 7.4 eV, 4.1 at 9.5 eV and 3.1 at 12.5 eV.", "Spin–orbit coupling, which is left out, narrows the band gap by 0.05 eV, and may move the onsets by as much."]}, "run_times": {"this_property": ["HSE06 single point with band energies (10 atoms, 25 k-points, bands at 5 k-points): 37 s on 16 vCPUs (Intel Xeon).", "r²SCAN+rVV10 single point with independent-particle optics (10 atoms, 4×4×4 k-mesh, 101 bands, k·p interpolation between the k-points): 48 s on 4 vCPUs (Intel Xeon).", "r²SCAN+rVV10 single point with independent-particle optics (10 atoms, 4×4×4 k-mesh, 1 k-point for the optics, 37 empty bands): 59 s on 4 vCPUs (Intel Xeon).", "Together these used 17 vCPU-minutes."]}}